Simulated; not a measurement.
{"formula": "YNbO4", "space_group": "C2/c", "property": "point defect", "of": {"defect": "Cl on O's site", "site": ["O", "8f", 0.1604, 0.2896, 0.6617]}, "method": {"name": "r²SCAN supercell at one k-point, searched from several starting structures in PBEsol, corrected for its size, and set against HSE06's band edges", "program": "VASP 6.6.1, with our DFT code for the band edges and the permittivity, and pydefect 0.10.1 for the correction", "known_error": "Twenty donors' levels were 0.15 eV from measured ones on average, but the seven deeper than 0.1 eV were 0.4 off and the worst 1.4; formation energies were 0.5 eV off for Schottky and Frenkel pairs, nearly all in halides, and a like calculation of neutral oxygen vacancies was 0.8 eV off."}, "notes": ["The remaining notes are on the crystal's structure and ground state.", "In a wide-gap oxide of Ti, V, Nb, Ta, Mo or W, the gap in r²SCAN is typically 0 to 15% below the measured edge of absorption, by our tests."], "caution": "Some of these results are doubtful; see the notes after them.", "values": {"host_band_gap_eV": 5.24, "stable_charges": [1, 0, -1], "further_charges_may_be_stable": true, "transition_levels": [{"charges": "+1/0", "above_valence_band_eV": 3.82, "below_conduction_band_eV": 1.42, "kind": "electron localised at the defect"}, {"charges": "0/-1", "above_valence_band_eV": null, "below_conduction_band_eV": null}], "formation_energy_with_fermi_level_at_valence_band_top_eV": {"+1": -1.36, "0": 2.46, "-1": 6.6}, "formation_energy_with_fermi_level_in_mid_gap_eV": 1.26, "growth_for_these_energies": {"favours_the_defect": "most", "chemical_potentials_from_elements_at_0_K_eV": {"Cl": -1.95, "O": -3.85}, "in_equilibrium_with": ["solid YCl₃ from the Materials Project", "solid YNb₃O₆ from our own calculations"]}, "unpaired_electrons": {"+1": 0, "0": 1, "-1": 0}, "capture_of_a_carrier": {"charge_before": 0, "captures": "hole", "zero_phonon_line_eV": 3.82, "relaxation_energy_eV": 0.93, "mean_phonon_energy_meV": 69, "huang_rhys_factor": 13.5, "classical_barrier_to_nonradiative_capture_eV": 2.26, "emission_peak_if_radiative_eV": 2.89, "emission_width_at_300_K_eV": 0.64}}, "structure": {"cell": {"a": 7.084, "b": 10.985, "c": 5.093, "beta": 131.81}, "sites": [["Y", "4e", 0, 0.1285, 0.25], ["Nb", "4e", 0, 0.6081, 0.25], ["O", "8f", 0.1604, 0.2896, 0.6617], ["O", "8f", 0.2469, 0.4675, 0.2017]], "relaxed_in": "r²SCAN", "starting_structure": "a measured one from the Crystallography Open Database"}, "ground_state": {"method": "r²SCAN", "program": "our DFT code", "energy_above_hull_meV_per_atom": 0, "magnetic_order": "none"}, "notes_on_the_results": {"notes": ["Charges from +1 to −3 were calculated, in a supercell of 60 atoms whose images lie 9.8 Å apart. There, at one mean-value k-point, away from Γ, VASP relaxed 15 defect structures with PBEsol, and then, with r²SCAN, the best at each charge that the defect held. A relaxation stops, often at its first step in the second functional, once it is predicted to gain under 4 meV more in the first or 8 meV in the second, and that gain is counted. One that runs out of steps may have up to 50 meV left. The size correction (after Kumagai and Oba) uses a static permittivity of 13 to 30 by axis. Of two sites it is on the one that is lowest at a charge of +1, by 0.12 eV in PBEsol. Its other charges were started only there, and on another site its levels may differ.", "Aligned by the mean electrostatic potential, HSE06's valence-band top lies 0.71 eV below r²SCAN's, and its conduction-band bottom 0.43 eV above r²SCAN's, whose gap is 4.10 eV with the supercell's settings. Unless it is said below, a deep level stays put while those edges move, so its depth changes by that edge's shift.", "At the level (+1/0) the electron is localised on a single Nb (one with 1 Cl and 5 O neighbours). Its energy is taken from the orbital that it fills, in the distorted cell with that orbital empty, since r²SCAN would spread it out, and moves with the conduction-band bottom from r²SCAN to HSE06. The level (0/−1) isn't settled, since if the localised electron comes out too deep, it comes out too near the conduction band. The crossing (+1/−1) doesn't depend on that, and lies 3.98 eV above the valence-band top. It isn't clear whether one of its orbitals shifts with a band edge from r²SCAN to HSE06, which leaves its level (−2/−3) unsettled.", "At a charge of +1, it has 2 Nb at 2.38 to 2.87 Å, 2 Y at 2.58 to 2.62 Å and 7 O at 2.75 to 2.89 Å, where O had 2 Nb at 1.85 to 3.02 Å, 2 Y at 2.31 to 2.38 Å and 7 O at 2.71 to 2.95 Å. At a charge of −1, it has 2 Nb at 2.46 to 2.95 Å, 2 Y at 2.61 to 2.63 Å and 7 O at 2.78 to 2.93 Å, where O had 2 Nb at 1.85 to 3.02 Å, 2 Y at 2.31 to 2.38 Å and 7 O at 2.71 to 2.95 Å, and one Nb atom has moved 0.7 Å away from the defect's site. At a charge of −2, with one unpaired electron and 72% of the atoms' spin on two Nb, it has 2 Nb at 2.45 to 2.92 Å, 2 Y at 2.61 to 2.64 Å and 7 O at 2.80 to 2.96 Å, where O had 2 Nb at 1.85 to 3.02 Å, 2 Y at 2.31 to 2.38 Å and 7 O at 2.71 to 2.95 Å, and one Nb atom has moved 0.7 Å away from the defect's site. At a charge of −3, it has 2 Nb at 2.46 to 2.92 Å, 2 Y at 2.61 to 2.64 Å and 7 O at 2.81 to 2.97 Å, where O had 2 Nb at 1.85 to 3.02 Å, 2 Y at 2.31 to 2.38 Å and 7 O at 2.71 to 2.95 Å, and one Nb atom has moved 0.7 Å away from the defect's site. At a charge of 0 the defect has the localised electron. 63% of its orbital is on one Nb, with 11% on another Nb and 7% on one O nearby. The first Nb's 5 bonds to O, of 1.85 to 2.38 Å, lengthen by between 0.00 and 0.19 Å, and its bond to Cl, of 2.38 Å, hardly changes.", "At a charge of 0 the defect can capture a hole from the valence-band top, which frees 3.82 eV. The atoms then move, by 2.0 amu^½ Å in mass-weighted distance, and give 0.93 eV to phonons, so the emission peaks at 2.89 eV. Of that relaxation, 0.35 eV is the correction for the cell's size, mostly for the ions' polarisation beyond it. The motion and its forces are only those within the cell. By the forces that set off that motion, the phonons' mean energy is 69 meV, and so the Huang–Rhys factor is 14. That makes the band 0.59 eV wide at half its height in the cold, and 0.64 eV at 300 K. The two states' parabolas cross 2.3 eV up, which is the classical barrier to capture without light. Any error in HSE06's gap passes into these energies. Stiff modes rule the phonons' mean energy, so the Huang–Rhys factor is a lower bound. The hole is taken from its band's edge, though by this method it first traps itself in this crystal, by 0.35 eV, which would lower the zero-phonon line by as much. In our tests in GaN, this method's emission peaks were 0.15 to 0.9 eV too low.", "The energy at a charge of −3 turns on whether one of its orbitals shifts with a band edge from r²SCAN to HSE06, so neither that nor its levels are settled. A charge more negative than −1 would be unusual for this defect, and isn't counted. Its last electrons may be trapped on the host's atoms beside it. By this method an electron also traps itself in the perfect crystal, by 0.65 eV, so no more than the rest of its depth binds it to the defect. Whether a charge more negative than −1 is stable isn't known, since that turns on an energy that this method can't give.", "These numbers aren't settled, and are only for information. With the Fermi level at the valence-band top, the formation energy came out at 11.03 eV at a charge of −2 and 15.78 eV at −3. Counted from the valence-band top, the runs put the level (0/−1) at 4.14 eV, the level (−1/−2) at 4.43 eV and the level (−2/−3) at 4.75 eV.", "Cl₂ and O₂ are taken as no richer than at 1000 K and 1 bar, and all else is at 0 K. With the Fermi level less than 1.36 eV above the valence-band top its energy is below zero, so it would form until it had pushed the Fermi level back.", "The charge 0 is stable by only 0.16 eV, which is within this method's error, so it may not be stable at all. Only the nearest neighbours are listed, so longer bonds may be left out. In such a compound of Nb, HSE06's gap may be too wide as well as too narrow, and the levels' depths err with it. The edges' error also passes into the formation energies of charged states, and of those with a shallow or localised carrier."]}, "run_times": {"this_property": ["Our DFT code, r²SCAN single point (12 atoms, 75 k-points): 4 s on 4 vCPUs (Intel Xeon).", "Our DFT code, HSE06 single point with band energies (12 atoms, 45 k-points, bands at 6 k-points): 35 s on 16 vCPUs (Intel Xeon).", "Our DFT code, r²SCAN single point with band energies (12 atoms, 128 k-points, bands at 4 k-points): 9 s on 4 vCPUs (Intel Xeon).", "Our DFT code, r²SCAN DFPT Γ-point phonons, permittivity and Born charges with their ground state (12 atoms, 75 k-points): 2.4 min on 16 vCPUs (Intel Xeon).", "pydefect, finite-size charge corrections, 19 runs: 2 to 3 s each on 4 vCPUs (AMD EPYC), summing to 40 s.", "Its runs, timed or not, include those on the perfect crystal, and any on an element, but not those behind its hull of competing phases."]}}